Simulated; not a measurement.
{"formula": "Mg14InSn", "space_group": "P4/mmm", "property": "Bader charges", "method": {"name": "r²SCAN, with Bader's analysis of the density", "program": "our DFT code", "known_error": "In our tests on over 100 crystals, our DFT code's and VASP's mean charges of an element differed by 0.01 e in the median, and by about 0.3 e at most, in perchlorates, where our DFT code's match a calculation with all the electrons."}, "notes": ["Sites are numbered by element in the order of the structure's list, and are given only where an element's atoms differ by 0.05 e or more.", "A Bader charge is not an oxidation state: in a salt it's usually smaller, and in an alloy it also counts how the atoms share the space.", "Our own script averages the atoms' charges, and gives any maximum of the density on a bond between two like atoms of a non-metal or metalloid to those atoms.", "Electrons between the atoms, as in an electride, count as an atom's unless the density has a maximum there.", "The values leave out spin–orbit coupling."], "structure": {"cell": {"a": 6.31, "c": 9.035}, "sites": [["Mg", "1a", 0, 0, 0], ["Mg", "1c", 0.5, 0.5, 0], ["Mg", "2e", 0, 0.5, 0.5], ["Mg", "2f", 0, 0.5, 0], ["Mg", "8r", 0.2494, 0.2494, 0.2535], ["In", "1b", 0, 0, 0.5], ["Sn", "1d", 0.5, 0.5, 0.5]], "relaxed_in": "r²SCAN", "starting_structure": "a calculated one from the Alexandria database"}, "values": {"mean_charges_e": {"Mg": 0.5, "In": -3.65, "Sn": -3.36}, "charges_of_unlike_sites_e": {"Mg1": -0.22, "Mg2": -0.21, "Mg3": 1.1, "Mg4": 0.47, "Mg5": 0.54}, "mean_basin_volumes_Å3": {"Mg": 17.5, "In": 58.4, "Sn": 56.1}}, "ground_state": {"method": "r²SCAN", "program": "our DFT code", "energy_above_hull_meV_per_atom": 29, "magnetic_order": "none"}, "run_times": {"this_property": ["Our DFT code, r²SCAN single point with Bader charges (16 atoms, 640 k-points): 18 s on 16 vCPUs (AMD EPYC)."]}}